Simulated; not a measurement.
{"formula": "Ta2NiS5", "space_group": "Cmcm", "property": "the band gap in LAK, TASK, mTASK or HLE17, semilocal stand-ins for a hybrid", "method": {"name": "a meta-GGA made for gaps, starting from the crystal as relaxed in r²SCAN+rVV10", "program": "VASP 6.6.1", "settings": {"functional": "HLE17"}, "run_in": "HLE17", "in_general": "Each meta-GGA is self-consistent on the ground state's structure and magnetic order, without spin–orbit coupling. Against measured gaps, our mean signed errors for s–p semiconductors and for insulators over 4.5 eV were: TASK +0.1 and −0.5 eV, mTASK +0.4 and +0.5, LAK −0.2 and −2.4, HLE17 −0.3 and −1.7, and r²SCAN −0.6 and −2.5. All were low for oxides with empty d shells, and TASK averaged −0.7 in oxides and fluorides. VASP gives the levels, and our own scripts find the band edges. Any check in GPAW calls Libxc through a wrapper of our own for LAK and HLE17, and makes some of its PAW files afresh.", "caveats": ["HLE17's authors scaled its exchange and correlation empirically, partly to match semiconductors' measured band gaps, and this crystal may have been among those used."]}, "values": {"band_gap_in_HLE17_in_eV": 0.05, "excess_of_the_least_direct_gap_over_the_band_gap_in_HLE17_in_eV": 0}, "structure": {"cell": {"a": 3.415, "b": 12.221, "c": 15.107}, "sites": [["Ni", "4c", 0, 0.2003, 0.25], ["Ta", "8f", 0, 0.2777, 0.6092], ["S", "4c", 0, 0.8196, 0.25], ["S", "8f", 0, 0.0862, 0.1368], ["S", "8f", 0, 0.3512, 0.0493]], "relaxed_in": "r²SCAN+rVV10", "starting_structure": "a calculated one from the Materials Project"}, "notes_on_the_results": {"notes": ["Band gap in HLE17, by VASP, on the structure that r²SCAN+rVV10 gave: 0.05 eV, direct, at Γ.", "Band gap in r²SCAN+rVV10 itself, by our DFT code in the ground state: none, or under 0.05 eV, as the valence and conduction bands touch or nearly do. The valence bands' top is at a point near k = (0.01, 0.03, 0), and the conduction bands' bottom at a point near k = (0, 0.07, 0.33). The bands cross or nearly do, for instance at a point near k = (0.01, 0.03, 0). Here k is in the reciprocal axes of the conventional cell."]}, "run_times": {"this_calculation": ["VASP, HLE17 ground state and band-edge search (16 atoms, 96 k-points): 23 min on 16 vCPUs (AMD EPYC)."]}}